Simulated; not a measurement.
{"series": "Reduction of Cr(VI) with n × fluoride, at a net charge of −1, to Cr(III), with a proton for each electron", "what_changes": "the number of ligands, n", "about": "These values are gathered from the members' own records, and the series may have further members that aren't given here. A pair of members is compared in the methods that have both. The methods disagree on it if two put it in opposite orders, each by more than any stated margin, and it's otherwise too close to tell if one is within that margin. Signs are counted likewise. A percentage is null where the mean size is within the margin. Agreement between methods doesn't show that they're right.", "quantities": [{"quantity": "standard potential against the hydrogen electrode, in V, with 12 outer waters", "methods_and_checks": ["Single points in def2-TZVPD and SMD water, with any CCSD(T) in a local approximation (DLPNO) and near its basis limit, on B3LYP-D4's structures and vibrations of the lowest forms that a learned potential proposed, at 25 °C. Any CCSD(T) has ωB97M-V's outer waters. All methods share their arrangements, which scatter by about 6 kJ/mol a solute, so small differences between members may be chance. Against 76 potentials that were measured, or follow from measured constants, ωB97M-V's values with 12 outer waters were 0.20 V off on average (34% of their mean size), with a mean error of +0.12. The other methods' average misses were: PBE0-D3(BJ) 0.19, r²SCAN-D4 0.31, CCSD(T) 0.08 (on 12). Between like-charged cases that differ only in the ion or the ligand, the 104 changes were off by 35% of their measured mean size, and 96% of the 83 of 0.2 V or more had the right sign. Within one oxidation state, the 46 changes were off by 14% of their measured mean size, and 100% of the 35 of 0.2 V or more had the right sign. The check of ωB97M-V, whose marks were 0.3 V, 50% and 85%, was passed."], "members": [{"member": "n = 1", "note": "[CrO₃F]⁻ + 2 H₂O + 3 H⁺ + 3 e⁻ ⇌ [CrF(OH)₃(H₂O)₂]⁻.", "ωB97M-V": 1.51, "PBE0-D3(BJ)": 1.32, "r²SCAN-D4": 0.83}, {"member": "n = 2", "note": "[CrO₂F₂(OH)]⁻ + H₂O + 3 H⁺ + 3 e⁻ ⇌ [CrF₂(OH)₂(H₂O)₂]⁻.", "ωB97M-V": 1.88, "PBE0-D3(BJ)": 1.7, "r²SCAN-D4": 1.16}, {"member": "n = 3", "note": "[CrO₂F₃]⁻ + H₂O + 3 H⁺ + 3 e⁻ ⇌ [CrF₃(OH)(H₂O)₂]⁻.", "ωB97M-V": 1.99, "PBE0-D3(BJ)": 1.83, "r²SCAN-D4": 1.29}, {"member": "n = 4", "note": "[CrOF₄(OH)]⁻ + 3 H⁺ + 3 e⁻ ⇌ [CrF₄(H₂O)₂]⁻. Its record lists a doubt.", "ωB97M-V": 2.55, "PBE0-D3(BJ)": 2.41, "r²SCAN-D4": 1.77}], "agreement": {"margin": 0.05, "all methods": {"on_each_member's_sign": {"agree": 4, "disagree": 0}, "on_each_pair's_order": {"agree": 6, "disagree": 0}}, "PBE0-D3(BJ) against ωB97M-V": {"on_each_member's_sign": {"agree": 4, "disagree": 0}, "on_each_pair's_order": {"agree": 6, "disagree": 0}, "mean_difference": -0.167, "mean_absolute_difference_as_percent_of_the_mean_size": 8.4, "mean_absolute_difference_in_changes_between_members_as_percent_of_their_mean_size": 5.3}, "r²SCAN-D4 against ωB97M-V": {"on_each_member's_sign": {"agree": 4, "disagree": 0}, "on_each_pair's_order": {"agree": 6, "disagree": 0}, "mean_difference": -0.72, "mean_absolute_difference_as_percent_of_the_mean_size": 36.3, "mean_absolute_difference_in_changes_between_members_as_percent_of_their_mean_size": 9.9}}}, {"quantity": "standard potential against the hydrogen electrode, in V, with no outer waters", "methods_and_checks": ["Single points in def2-TZVPD and SMD water, with any CCSD(T) in a local approximation (DLPNO) and near its basis limit, on B3LYP-D4's structures and vibrations of the lowest forms that a learned potential proposed, at 25 °C. Each species' form was chosen by ωB97M-V, allowing for outer waters, and so needn't be its lowest without them, or in another method. Against 76 potentials that were measured, or follow from measured constants, ωB97M-V's values with no outer waters were 0.47 V off on average (83% of their mean size), with a mean error of +0.43. The other methods' average misses were: PBE0-D3(BJ) 0.36, r²SCAN-D4 0.27, LC-ωPBE-D3(BJ) 0.44, CCSD(T) 0.29 (on 12). Between like-charged cases that differ only in the ion or the ligand, the 104 changes were off by 29% of their measured mean size, and 99% of the 83 of 0.2 V or more had the right sign. Within one oxidation state, the 46 changes were off by 18% of their measured mean size, and 100% of the 35 of 0.2 V or more had the right sign. The check of ωB97M-V, whose marks were 0.3 V, 50% and 85%, was missed."], "members": [{"member": "n = 1", "note": "[CrO₃F]⁻ + 2 H₂O + 3 H⁺ + 3 e⁻ ⇌ [CrF(OH)₃(H₂O)₂]⁻.", "ωB97M-V": 1.15, "PBE0-D3(BJ)": 0.96, "r²SCAN-D4": 0.45, "LC-ωPBE-D3(BJ)": 1.04}, {"member": "n = 2", "note": "[CrO₂F₂(OH)]⁻ + H₂O + 3 H⁺ + 3 e⁻ ⇌ [CrF₂(OH)₂(H₂O)₂]⁻.", "ωB97M-V": 1.6, "PBE0-D3(BJ)": 1.43, "r²SCAN-D4": 0.88, "LC-ωPBE-D3(BJ)": 1.51}, {"member": "n = 3", "note": "[CrO₂F₃]⁻ + H₂O + 3 H⁺ + 3 e⁻ ⇌ [CrF₃(OH)(H₂O)₂]⁻.", "ωB97M-V": 1.69, "PBE0-D3(BJ)": 1.52, "r²SCAN-D4": 0.96, "LC-ωPBE-D3(BJ)": 1.58}, {"member": "n = 4", "note": "[CrOF₄(OH)]⁻ + 3 H⁺ + 3 e⁻ ⇌ [CrF₄(H₂O)₂]⁻. Its record lists a doubt.", "ωB97M-V": 2.33, "PBE0-D3(BJ)": 2.14, "r²SCAN-D4": 1.48, "LC-ωPBE-D3(BJ)": 2.26}], "agreement": {"margin": 0.05, "all methods": {"on_each_member's_sign": {"agree": 4, "disagree": 0}, "on_each_pair's_order": {"agree": 6, "disagree": 0}}, "PBE0-D3(BJ) against ωB97M-V": {"on_each_member's_sign": {"agree": 4, "disagree": 0}, "on_each_pair's_order": {"agree": 6, "disagree": 0}, "mean_difference": -0.18, "mean_absolute_difference_as_percent_of_the_mean_size": 10.6, "mean_absolute_difference_in_changes_between_members_as_percent_of_their_mean_size": 2.2}, "r²SCAN-D4 against ωB97M-V": {"on_each_member's_sign": {"agree": 4, "disagree": 0}, "on_each_pair's_order": {"agree": 6, "disagree": 0}, "mean_difference": -0.75, "mean_absolute_difference_as_percent_of_the_mean_size": 44.3, "mean_absolute_difference_in_changes_between_members_as_percent_of_their_mean_size": 12.7}, "LC-ωPBE-D3(BJ) against ωB97M-V": {"on_each_member's_sign": {"agree": 4, "disagree": 0}, "on_each_pair's_order": {"agree": 6, "disagree": 0}, "mean_difference": -0.095, "mean_absolute_difference_as_percent_of_the_mean_size": 5.6, "mean_absolute_difference_in_changes_between_members_as_percent_of_their_mean_size": 3.9}}}]}